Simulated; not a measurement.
{"formula": "Nb3Ge", "space_group": "Pm-3n", "property": "relaxed structure and ground state", "method": {"name": "optB86b-vdW", "program": "VASP 6.6.1", "in_general": "The crystal is relaxed with density functional theory in VASP, a plane-wave PAW code, using optB86b-vdW, a nonlocal van der Waals functional, with spin. DFT starts from a learned potential's guess (PET-MAD or PET-OMat) where that lies near the starting structure, and from the starting structure too where the guess goes far. A few collinear magnetic orders are tried wherever a moment survives, and the relaxation keeps the starting symmetry unless such an order lowers it. All this is at 0 K, for perfectly ordered crystals, without zero-point energy, spin–orbit coupling or a Hubbard U. VASP gives the energies, forces and stresses, and our own optimiser moves the atoms and the cell, with the stress corrected for the finite cutoff."}, "structure": {"cell": {"a": 5.131}, "sites": [["Nb", "6c", 0.25, 0, 0.5], ["Ge", "2a", 0, 0, 0]], "relaxed_in": "optB86b-vdW", "starting_structure": "a calculated one from the Materials Project", "before_relaxation": {"space_group": "Pm-3n", "cell": {"a": 5.172}, "sites": [["Nb", "6c", 0.25, 0, 0.5], ["Ge", "2a", 0, 0, 0]]}}, "values": {"volume_Å3_per_atom": 16.89, "density_g_per_cm3": 8.64, "formation_energy_eV_per_atom": -0.297, "band_gap_eV": 0.0, "magnetic_order": "none"}, "notes_on_the_results": {"notes": ["Relaxed Nb₃Ge: space group Pm-3n, 8 atoms in the primitive cell, 16.89 Å³ per atom, 8.64 g/cm³", "Neighbours: Nb has 10 Nb (2 at 2.57 and 8 at 3.14 Å) and 4 Ge at 2.87 Å. Ge has 12 Nb at 2.87 Å [icosahedron].", "Formation energy: −0.297 eV per atom, from bcc Nb (space group Im-3m) and Ge (space group Fd-3m).", "Magnetism: no moments. No lower state came from starting with parallel or opposed spins.", "Band gap (optB86b-vdW): none, so it is a metal. The density of states at the Fermi level, averaged over about 0.1 eV, is 1.74 per eV per atom."]}, "run_times": {"this_calculation": ["VASP, optB86b-vdW single point, 6 runs (8 atoms): from 32 s (256 k-points, light settings) to 1.8 min (256 k-points, spin-polarised, light settings) on 16 vCPUs, summing to 6.9 min.", "VASP, optB86b-vdW single point, 3 runs (16 atoms, 128 k-points, spin-polarised, light settings): 2.3 to 3.2 min each on 32 vCPUs, summing to 8.3 min.", "The learned potential PET-OMat, finite-difference Hessian to precondition DFT's relaxation (8 atoms): 8 s on 4 vCPUs (AMD EPYC).", "VASP, optB86b-vdW relaxation (8 atoms, 128 k-points, 4 steps): 2.4 min on 16 vCPUs (Intel Xeon).", "VASP, optB86b-vdW single point with band energies (8 atoms, 500 k-points, bands at 44 k-points): 89 s on 16 vCPUs (AMD EPYC).", "Together these used 7.3 vCPU-hours."]}}